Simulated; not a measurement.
{"formula": "C12H14MgN4O10", "space_group": "P-1", "property": "Bader charges", "method": {"name": "r²SCAN+rVV10, with Bader's analysis of the density", "program": "our DFT code", "known_error": "In our tests on over 100 crystals, our DFT code's and VASP's mean charges of an element differed by 0.01 e in the median, and by about 0.3 e at most, in perchlorates, where our DFT code's match a calculation with all the electrons."}, "notes": ["Sites are numbered by element in the order of the structure's list, and are given only where an element's atoms differ by 0.05 e or more.", "A Bader charge is not an oxidation state: in a salt it's usually smaller, and in an alloy it also counts how the atoms share the space.", "Our own script averages the atoms' charges, and gives any maximum of the density on a bond between two like atoms of a non-metal or metalloid to those atoms.", "The remaining notes are on the crystal's structure and ground state.", "In a crystal of molecules, the gap in r²SCAN+rVV10 was typically 35 to 45% narrower than by G₀W₀ in our tests."], "structure": {"cell": {"a": 4.819, "b": 8.826, "c": 9.276, "alpha": 105.82, "beta": 99.23, "gamma": 93.32}, "sites": [["Mg", "1a", 0, 0, 0], ["C", "2i", 0.0153, 0.6826, 0.3818], ["C", "2i", 0.0254, 0.5942, 0.2233], ["C", "2i", 0.0902, 0.8699, 0.6041], ["C", "2i", 0.1266, 0.239, 0.3949], ["C", "2i", 0.2369, 0.0189, 0.7149], ["C", "2i", 0.3178, 0.2596, 0.288], ["O", "2i", 0.1519, 0.0695, 0.8381], ["O", "2i", 0.2967, 0.1577, 0.1608], ["O", "2i", 0.27, 0.8214, 0.9961], ["O", "2i", 0.4372, 0.0876, 0.6774], ["O", "2i", 0.4949, 0.379, 0.3358], ["N", "2i", 0.1639, 0.3523, 0.5336], ["N", "2i", 0.172, 0.817, 0.4651], ["H", "2i", 0.0928, 0.5226, 0.8068], ["H", "2i", 0.0678, 0.3394, 0.853], ["H", "2i", 0.2435, 0.5813, 0.2084], ["H", "2i", 0.3311, 0.873, 0.4291], ["H", "2i", 0.3123, 0.4506, 0.5682], ["H", "2i", 0.3647, 0.8317, 0.0997], ["H", "2i", 0.4248, 0.8188, 0.9383]], "relaxed_in": "r²SCAN+rVV10", "starting_structure": "a measured one from the Crystallography Open Database"}, "values": {"mean_charges_e": {"Mg": 1.78, "C": 0.94, "O": -1.3, "N": -1.36, "H": 0.38}, "charges_of_unlike_sites_e": {"C1": 1.13, "C2": 0.0, "C3": 0.44, "C4": 0.43, "C5": 1.83, "C6": 1.83, "H1": 0.09, "H2": 0.11, "H3": 0.08, "H4": 0.57, "H5": 0.58, "H6": 0.61, "H7": 0.64}, "mean_basin_volumes_Å3": {"Mg": 4.5, "C": 7.2, "O": 16.2, "N": 12.7, "H": 3.9}}, "ground_state": {"method": "r²SCAN+rVV10", "program": "our DFT code", "energy_above_hull_meV_per_atom": 116, "magnetic_order": "none"}, "notes_on_the_results": {"notes": ["The basins leave out 4% of the cell, where the density is under 0.001 electrons per bohr³."]}, "run_times": {"this_property": ["Our DFT code, r²SCAN+rVV10 single point with Bader charges (41 atoms, 128 k-points): 17 s on 16 vCPUs (AMD EPYC)."]}}